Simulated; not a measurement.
{"formula": "C4H7GaO8", "space_group": "Ibam", "property": "relaxed structure and formation energy", "method": {"name": "r²SCAN+rVV10", "program": "dft", "known_error": "On molecular and organic crystals with hydrogen in our tests, none with a Hubbard U, it put 14 formation energies 0.1 eV per atom below their measured enthalpies, and made volumes 5% too small, on average. Its competing phases and elements may have used any of our builds. Put on one zero, their energies agreed within 0.13 meV per atom in nine of ten, but about one magnetic run in fifty ended in another state."}, "notes": ["The hull is built from a list of measured and predicted phases of these elements, in the same method. Most of those were relaxed by a learned potential and then loosely by DFT, which in a few left the potential's cell as it was.", "The formation energy leaves out zero-point energy, which matters with so much hydrogen.", "An organic compound can lie far above the hull and still keep, since its bonds change only over high barriers.", "The groups are judged by their atoms' distances, and leave out bonds to metals.", "A label such as H1 counts that element's sites, in the structure's order.", "Our list of phases has no other structure of this formula, so none was compared.", "The gap in r²SCAN+rVV10 is typically 20 to 30% too narrow, by our tests."], "structure": {"cell": {"a": 8.543, "b": 10.791, "c": 15.995}, "sites": [["Ga", "8h", 0, 0, 0.0908], ["H", "8j", 0.2101, 0.11, 0], ["H", "16k", 0.1003, 0.2859, 0.4531], ["H", "16k", 0.1221, 0.4411, 0.3151], ["H", "16k", 0.1484, 0.1735, 0.1754], ["C", "16k", 0.2299, 0.4896, 0.2976], ["C", "16k", 0.2364, 0.384, 0.16], ["O", "8j", 0.1067, 0.6572, 0], ["O", "8j", 0.0983, 0.0842, 0], ["O", "16k", 0.1362, 0.0785, 0.1781], ["O", "16k", 0.1323, 0.3088, 0.1785], ["O", "16k", 0.149, 0.1367, 0.3889]], "relaxed_in": "r²SCAN+rVV10", "before_relaxation": {"source": "a measured one from the Crystallography Open Database", "space_group": "Ibam", "cell": {"a": 8.683, "b": 10.797, "c": 16.158}, "sites": [["Ga", "8h", 0, 0, 0.0908], ["H", "8j", 0.1917, 0.1148, 0], ["H", "16k", 0.0489, 0.3331, 0.4572], ["H", "16k", 0.1423, 0.4434, 0.313], ["H", "16k", 0.1512, 0.1602, 0.173], ["C", "16k", 0.2355, 0.4887, 0.2972], ["C", "16k", 0.2388, 0.3859, 0.1584], ["O", "8j", 0.0884, 0.6257, 0], ["O", "8j", 0.0962, 0.085, 0], ["O", "16k", 0.1323, 0.0795, 0.178], ["O", "16k", 0.1354, 0.3118, 0.1761], ["O", "16k", 0.1511, 0.1336, 0.3918]]}}, "values": {"formation_energy_eV_per_atom": -1.048, "energy_above_hull_meV_per_atom": 104, "cohesive_energy_eV_per_atom": 4.7, "band_gap_eV": 5.13, "gap_is_direct": false, "least_direct_gap_eV": 5.19, "density_g_per_cm3": 2.28, "volume_Å3_per_atom": 9.22, "magnetic_order": "none", "covalent_groups_of_non_metals_per_formula_unit": {"OH": 1, "H2O": 1, "C4H4O6": 1}, "dimensions_of_bonding": 1, "is_polar": false, "nearest_neighbours_Å": {"H–O": 0.97, "H–C": 1.1, "C–O": 1.24, "Ga–O": 1.91}, "neighbours": {"Ga": "6 O (2 at 1.91, 2 at 1.98 and 2 at 2.01 Å) [GaO₆ octahedron, angles 80 to 101°]", "H1": "1 O at 1.00 Å, facing 1 O at 1.65 Å (O–H···O 178°)", "H2": "1 O at 0.97 Å, facing 1 O at 1.95 Å (O–H···O 156°)", "H3": "1 C at 1.10 Å", "H4": "1 O at 1.03 Å, facing 1 O at 1.47 Å (O–H···O 168°)", "C1": "1 H at 1.10 Å, 1 O at 1.41 Å and 2 C at 1.52 and 1.54 Å", "C2": "2 O at 1.24 and 1.27 Å (126° apart) and 1 C at 1.52 Å", "O1": "2 H at 0.97 Å (101° apart)", "O2": "1 H at 1.00 Å and 2 Ga at 1.91 Å (Ga–O–Ga 99°)", "O3": "1 H at 1.03 Å, 1 C at 1.41 Å and 1 Ga at 2.01 Å (C–O–Ga 116°)", "O4": "1 C at 1.24 Å", "O5": "1 C at 1.27 Å and 1 Ga at 1.98 Å (C–O–Ga 118°)"}, "shortest_distances_of_other_pairs_Å": {"Ga–Ga": 2.9}, "lowest_mixture_of_other_formulas": [{"formula": "Ga(OH)3", "space_group": "R-3", "share_of_atoms": 0.35, "formation_energy_eV_per_atom": -1.485, "structure_is_from": "the Materials Project"}, {"formula": "H2O", "space_group": "R-3", "share_of_atoms": 0.3, "formation_energy_eV_per_atom": -1.067, "structure_is_from": "the Materials Project"}, {"formula": "CO2", "space_group": "Pa-3", "share_of_atoms": 0.225, "formation_energy_eV_per_atom": -1.384, "structure_is_from": "the Materials Project"}, {"formula": "C", "share_of_atoms": 0.125}], "energy_above_that_mixture_meV_per_atom": 104}, "measured": ["Measured at an unlisted temperature: a = 8.683 Å, b = 10.797 Å and c = 16.158 Å (Liu et al., Acta Crystallographica E, 2012; COD 2235660). The relaxed volume is 2.7% smaller. In the measured cell, the relaxed fractional coordinates put the farthest atom 0.68 Å from its measured place."], "notes_on_the_results": {"notes": ["DFT reaches this structure both by itself and after a learned potential has taken the relaxation's first steps. No distortion of lower symmetry was looked for, except any that an order of spins or orbitals brings, so the crystal may be unstable against one.", "Through its 6 O, Ga shares an edge with 1 Ga. That count leaves out C.", "The strongest bonds, judged by their lengths, form chains and separate H₂O groups, and the shortest contact between those is H–O at 1.47 Å. That joins two of one kind of part, and not parts of different kinds. Between atoms other than H it is O–O at 2.49 Å.", "The formation energy is relative to α-Ga, H₂ molecules, graphite and O₂ molecules.", "No moments survive from a start with parallel spins.", "The band gap is indirect, from the zone-boundary point k = (0, 0, 1) to Γ. The least direct gap lies at Γ. Here k is in the reciprocal axes of the conventional cell."]}, "run_times": {"relaxation_and_ground_state": ["The learned potential PET-MAD, first guess at the structure, which DFT may not use (80 atoms): 35 s on 4 vCPUs (AMD EPYC).", "r²SCAN+rVV10 single point, 2 runs (80 atoms, 16 k-points, spin-polarised): 12 to 18 s each on 16 vCPUs (AMD EPYC).", "r²SCAN+rVV10 relaxation, 4 runs (80 atoms): from 16 s (16 k-points, 6 steps) to 33 s (16 k-points, 13 steps) on 16 vCPUs (AMD EPYC), summing to 93 s.", "r²SCAN+rVV10 single point with band energies, 2 runs (80 atoms, 16 k-points): 18 s (bands at 18 k-points) and 21 s (bands at 37 k-points) on 16 vCPUs (AMD EPYC).", "Together these used 46 vCPU-minutes."]}}